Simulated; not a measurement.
{"formula": "Sr3Cu2RhO9", "space_group": "P-3m1", "property": "band gap and magnetic moments under pressure", "method": {"name": "r²SCAN, from cells of slightly less and more volume with the shape and atoms relaxed, at 0 K", "program": "dft", "known_error": "In our tests of r²SCAN on nine mostly stiff crystals without moments, the gap's dE/d ln V was on average 1.0 eV from the measured one and its dE/dP 7 meV per GPa, though a soft crystal's error per GPa can be many times that, and those tests say nothing of a magnet's slopes."}, "notes": ["The remaining notes are on the crystal's structure and ground state.", "r²SCAN can choose the wrong magnetic order, or give one to a crystal that really has none."], "caution": "Some of these results are doubtful; see the notes after them.", "structure": {"cell": {"a": 5.476, "c": 6.751}, "sites": [["Sr", "1a", 0, 0, 0], ["Sr", "2d", "1/3", "2/3", 0.3238], ["Cu", "2d", "1/3", "2/3", 0.8426], ["Rh", "1b", 0, 0, 0.5], ["O", "3e", 0.5, 0, 0], ["O", "6i", 0.1655, 0.8345, 0.6636]], "relaxed_in": "r²SCAN", "starting_structure": "a calculated one from the Alexandria database"}, "values": {"gap_slope_with_pressure_meV_per_GPa": 18.2, "gap_slope_with_log_volume_eV": -2.79, "least_direct_gap_slope_with_log_volume_eV": null, "log_moment_slope_with_log_volume": 0.16, "hydrostatic_bulk_modulus_GPa": 153}, "ground_state": {"method": "r²SCAN", "program": "dft", "energy_above_hull_meV_per_atom": 48, "band_gap_eV": 0.2, "magnetic_order": "antiferromagnetic"}, "notes_on_the_results": {"notes": ["With 1% less and more volume (steps of 0.01 in ln V), and the shape and atoms relaxed, in the same magnetic order, the pressure changes by +1.57 and −1.49 GPa, which is a bulk modulus of 153 GPa. Each 1% of volume changes a by 0.33% and c by 0.34%.", "The r²SCAN gap changes by +28 meV when squeezed and by −28 meV when stretched, so dE/d ln V is −2.79 eV and dE/dP is 18.2 meV per GPa.", "The least direct gap changes by −22 meV when squeezed and by −24 meV when stretched. Those make no single slope. The squeezed side alone gives a dE/d ln V of 2.18 eV and the stretched side −2.36, and neither counts as a result.", "The integral of the spin density's size, which is 0.33 μB per atom, changes by −0.17% when squeezed and by +0.16% when stretched, so d ln m/d ln V is 0.16.", "The remaining notes are on the crystal's structure and ground state.", "Without a U, the gap in r²SCAN of a compound with moments on an open d shell can be several times too narrow.", "The ground state leaves out spin–orbit coupling, which is strong on Rh, and can change or remove the moments, and with them the order and any gap."]}, "run_times": {"this_property": ["r²SCAN relaxation in a fixed cell, 5 runs (30 atoms, 144 k-points, spin-polarised): from 24 s (1 step) to 41 s (4 steps) on 16 vCPUs (Intel Xeon), summing to 2.7 min.", "r²SCAN single point with band energies, 3 runs (30 atoms, 144 k-points, bands at 60 k-points, spin-polarised): 29 to 84 s each on 16 vCPUs (Intel Xeon), summing to 2.8 min.", "Together these used 87 vCPU-minutes."]}}